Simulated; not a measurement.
{"step": "AlH2(CH3)* → AlH(CH3)* + H*", "face": "IrAl(110)", "about": "Part of a network of reactions for the thermal atomic layer deposition of IrAl on itself. The slab was cut from the crystal at rev-vdW-DF2's lattice (a = 3.006 Å), and is 6.5 Å thick, with its lowest 50% of atoms held and Al and Ir outermost. In rev-vdW-DF2 it had the lowest surface energy, by only 1 to 3%, of 8 endings of 5 low-index faces that aren't polar, each in its smallest cell, at chemical potentials midway between those of the film's equilibria with its two neighbouring solids. In rev-vdW-DF2's tests of this slab with Cl, CO and an adatom, a finer k-mesh than the energies' moved an energy of adsorption by up to 0.04 eV (2.2%), a wider cell (where the site was the same) by 0.02 eV (1.0%), and more held layers by 0.08 eV (4.1%), where the percentages are of those energies' mean size.", "method": "Plane-wave PAW DFT in our DFT code. rev-vdW-DF2 made the structures and vibrations, from starts that learned potentials proposed, and r²SCAN+rVV10, optB88-vdW and RPBE are single points on those structures. optB88-vdW is close kin to rev-vdW-DF2, so their agreement shows little, and RPBE has no dispersion, so it binds large fragments too weakly. A star marks what is adsorbed. Each fragment is alone in its cell on a clean face, where a film that grows is crowded and rough. Energies are electronic, with no zero-point energy unless they say so. The slab is Al32Ir32, with its lowest 32 atoms held, in a cell of 1.02 nm² by 25 Å, with a dipole correction. Its k-mesh is 2×2 shifted for structures and 3×3 for energies, which are extrapolated from a Gaussian smearing of 0.2 eV. Each energy had a search for lower electronic states. rev-vdW-DF2's also tested for a magnet, and the other methods have spin only where it found one. Wavenumbers are with the slab held still, so by the reduced mass the stretch of a bond to one of its atoms is too low, by up to about half where that atom is much the lighter. Reactants and products are each at their lowest found, and apart, from runs that aren't among those timed here. Free molecules and solids were relaxed in rev-vdW-DF2 too, in cells and meshes of their own, and each method has one cutoff for them and the slab. Atoms count as bonded within 1.22 times the sum of their covalent radii plus 0.1 Å, and hollows of different stacking aren't told apart.", "search": "The learned potential PET-MAD began 18 scans and 40 guesses with the bonds half made, and refined the lowest, which it also tried at 24 other places. Another learned potential climbed from 32 copies of the lowest tops. DFT tried 1 of the lowest paths, and a lower one may exist. Moves between sites and conformers are taken to be faster than the step. One calculator jumped between all these structures, which is the likely cause of any warning on its trajectory's energy.", "known_errors": ["Against 15 barriers of small molecules on Ru, Rh, Ir and NiAl, derived from measurements (three are those of functionals that match molecular beams, one of them RPBE), the mean absolute error was 0.41 eV (46% of the mean size) in rev-vdW-DF2, 0.50 (55%) in r²SCAN+rVV10, 0.35 (39%) in optB88-vdW and 0.16 (18%) in RPBE. On average rev-vdW-DF2 put the 7 from the gas 0.56 eV (77%) too low, the 5 splittings on the surface 0.29 eV (31%) too low and the 3 recombinations 0.28 eV (22%) too high. In rev-vdW-DF2, 29 differences between them of over 0.2 eV (0.87 on average) were 58% off, and 86% had the right sign. So rev-vdW-DF2 missed our pass mark (0.2 eV and 25%, with differences under 50% off and 85% right in sign). RPBE met it. Trends between faces are barely tested. No measured case had a halogen, a precursor or a large ligand, or was on Mo or a silicide.", "In all 26 whole reactions that were checked against tabulated enthalpies (of metal halides, carbonyls and RuO₄), all four methods put the way from the gaseous precursor to the film too far uphill, by a mean 1.6 to 1.9 eV a molecule (47% to 57% of the mean size). Their spread doesn't show this error, and how it's shared among the steps is unknown.", "A random 162 steps were searched again on PET-MAD alone, about three times as hard and from another seed. In rev-vdW-DF2 its top was over 0.1 eV lower (about 14% of a typical barrier) in 24, and that much higher in 11. Only 10 of the lower ones were converged saddles that lead to the products, and those were at most 0.5 eV lower.", "As a test of the program alone, VASP made r²SCAN+rVV10 single points on the same structures for 1099 steps of smaller fragments without spin. Its barriers differed from our DFT code's by a mean 0.004 eV (0.6% of their mean size), and by at most 0.03."], "outcome": "The top is a saddle that was converged on DFT's forces, with a negative curvature along its mode. DFT relaxations from its two sides gave the structures before and after it. Those could stop at 0.05 eV/Å, so either may be a shelf and no true minimum. The Al–H distance is already 2.10 Å in the minimum before this saddle, as such a bond is stretched in the reactant too.", "top_above_the_reactants_eV": {"rev-vdW-DF2": 0.12, "r²SCAN+rVV10": 0.14, "optB88-vdW": 0.14, "RPBE": 0.13, "range": "0.02 eV, 15% of their mean size (0.02 eV without RPBE)"}, "top_above_the_free_molecule_eV": {"rev-vdW-DF2": -3.69, "r²SCAN+rVV10": -4.27, "optB88-vdW": -3.46, "RPBE": -3.16, "range": "1.11 eV, 30% of their mean size (0.81 eV without RPBE)", "signs": "agree"}, "reaction_energy_eV": {"rev-vdW-DF2": -0.21, "r²SCAN+rVV10": -0.18, "optB88-vdW": -0.22, "RPBE": -0.21, "range": "0.04 eV, 20% of their mean size (0.04 eV without RPBE)", "signs": "agree"}, "rates": {"about": "By transition-state theory, at kT/h over the highest in free energy of the top and the two sides, with no tunnelling, diffusion or count of equivalent paths. Where two fragments meet, a constant is per site, and is to be multiplied by both coverages. The adsorbate's atoms vibrate harmonically on a rigid slab, with imaginary modes and those under 50 cm⁻¹ raised to that, which understates the entropy of what is loosely bound.", "°C": [200, 300, 400], "forward": {"rev-vdW-DF2_zero_point_change_to_the_top_eV": -0.06, "rev-vdW-DF2_prefactor_over_the_top_at_300_°C_per_s": "1.4e+13", "log10_rate_constant_per_s": {"rev-vdW-DF2": [12.4, 12.6, 12.7], "r²SCAN+rVV10": [12.2, 12.4, 12.6], "optB88-vdW": [12.2, 12.4, 12.6], "RPBE": [12.4, 12.6, 12.7], "range": [0.2, 0.2, 0.1], "range_without_RPBE": [0.2, 0.2, 0.1]}}, "backward": {"rev-vdW-DF2_zero_point_change_to_the_top_eV": -0.04, "rev-vdW-DF2_prefactor_over_the_top_at_300_°C_per_s": "4.6e+12", "log10_rate_constant_per_s": {"rev-vdW-DF2": [9.5, 10.1, 10.5], "r²SCAN+rVV10": [9.6, 10.1, 10.5], "optB88-vdW": [9.2, 9.8, 10.2], "RPBE": [9.5, 10.0, 10.5], "range": [0.4, 0.3, 0.3], "range_without_RPBE": [0.4, 0.3, 0.3]}}, "from_the_gas": {"about": "Of an ideal gas that is trapped at every collision, and then either leaves or takes this step, on 15 sites a nm².", "collisions_per_site_and_s_at_10_Pa": [12000.0, 11000.0, 10000.0], "log10_chance_per_collision": {"rev-vdW-DF2": [0.0, 0.0, 0.0], "r²SCAN+rVV10": [0.0, 0.0, 0.0], "optB88-vdW": [0.0, 0.0, 0.0], "RPBE": [0.0, 0.0, 0.0], "range": [0.0, 0.0, 0.0], "range_without_RPBE": [0.0, 0.0, 0.0]}}}, "in_rev-vdW-DF2": {"apart": {"AlH2(CH3)*": "Al to 2 Al and 2 Ir; H to 1 Ir (×2)", "AlH(CH3)*": "Al to 2 Al and 2 Ir; H to 1 Ir", "H*": "H to 1 Ir"}, "along_the_path": {"before": {"eV_against_the_top_on_the_structures_mesh": -0.14, "parting_Al1–H7_Å": 2.1, "bonded": "Al to 2 Al and 2 Ir; H to 1 Ir (×2)"}, "top": {"eV_against_the_top_on_the_structures_mesh": 0.0, "parting_Al1–H7_Å": 2.8, "bonded": "Al to 2 Al and 2 Ir; H to 1 Ir (×2)"}, "after": {"eV_against_the_top_on_the_structures_mesh": -0.03, "parting_Al1–H7_Å": 3.07, "bonded": "Al to 2 Al and 2 Ir; H to 1 Ir; H to 2 Ir"}}, "at_the_top": {"bonds_to_the_slab_Å": {"Al1–Ir(s)": [2.42, 2.5], "Al1–Al(s)": [2.9, 3.01], "H6–Ir(s)": [1.64], "H7–Ir(s)": [1.69]}, "own_bonds_Å": {"Al1–C2": 1.95, "C2–H3": 1.1, "C2–H4": 1.1, "C2–H5": 1.1}, "bader_charge_e": 0.95, "bader_charges_e": {"Al1": 2.02, "C2": -0.74, "H3": 0.02, "H4": 0.02, "H5": 0.02, "H6": -0.22, "H7": -0.16}, "work_function_eV": {"clean": 5.22, "with_it": 4.65}, "d_band_centre_of_the_bonded_atoms_when_clean_eV": -1.69, "largest_move_of_a_slab_atom_Å": 0.2, "wavenumbers_cm-1": "407i 31i 51 91 138 217 255 268 291 618 634 653 671 1180 1395 1396 1643 1948 2939 3011 3026", "structure_Å": "Al1 0.00 0.00 1.86; C2 0.01 0.02 3.80; H3 -0.45 0.95 4.18; H4 1.04 -0.01 4.18; H5 -0.54 -0.84 4.23; H6 -1.47 -1.44 1.51; H7 1.26 2.38 1.08; Al(s) 1.70 -1.29 -0.10; Al(s) -1.90 1.26 -0.10; Ir(s) 0.79 1.23 -0.07; Ir(s) -0.98 -1.28 -0.05"}}, "notes": ["No barrier was sought between the gas and its adsorbed state."], "doubts": ["Some of these results are doubtful; see the notes after them."], "notes_on_the_results": {"doubts": ["AlH(CH3)* is 0.80 eV higher in rev-vdW-DF2 in the lowest pose found with no bond past the usual limit."]}, "run_times": ["a search for a fragment's poses with the learned potential PET-MAD (71 atoms): 173 s on 16 vCPUs (AMD EPYC).", "a search for a step's saddles with the learned potential PET-MAD (71 atoms): 663 s on 16 vCPUs (Intel Xeon).", "rev-vdW-DF2 search for a saddle and its ends in our DFT code, with the learned potential PET-MAD choosing the steps, 2 runs (71 atoms): 205 to 229 s each on 16 vCPUs (AMD EPYC).", "rev-vdW-DF2 relaxation of a slab in our DFT code (64 atoms): 18 s on 16 vCPUs (AMD EPYC).", "rev-vdW-DF2 single point on a slab in our DFT code, with a search for lower electronic states, 3 runs (64 to 71 atoms): 13 to 475 s each on 16 vCPUs (AMD EPYC, Intel Xeon).", "r²SCAN+rVV10 single point on a slab in our DFT code, with a search for lower electronic states, 2 runs (64 to 71 atoms): 79 to 96 s each on 16 vCPUs (AMD EPYC).", "optB88-vdW single point on a slab in our DFT code, with a search for lower electronic states, 2 runs (64 to 71 atoms): 30 to 58 s each on 16 vCPUs (AMD EPYC, Intel Xeon).", "RPBE single point on a slab in our DFT code, with a search for lower electronic states, 2 runs (64 to 71 atoms): 19 to 40 s each on 16 vCPUs (AMD EPYC, Intel Xeon).", "searches for saddles and their ends with a learned potential, and not DFT (71 atoms): 13 s on one shared H100.", "rev-vdW-DF2 force constants of an adsorbate by finite differences in our DFT code, 2 runs (71 atoms): 270 to 287 s each on 16 vCPUs (AMD EPYC, Intel Xeon)."]}